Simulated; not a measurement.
{"formula": "MoS2", "space_group": "P6_3/mmc", "property": "point defect", "of": {"defect": "Ca on Mo's site"}, "method": {"name": "DD-RSH-CAM supercell at one k-point, with the atoms relaxed from where r²SCAN+rVV10 left them after a search in PBEsol, and corrected for its size, with r²SCAN+rVV10's changes of energy in a larger supercell of 114 atoms", "program": "VASP 6.6.1, with our DFT code for the band gap and the permittivities, and pydefect 0.10.1 for the correction", "known_error": "This sort of defect wasn't checked systematically, but donors' levels deeper than 0.1 eV were 0.4 eV from measured ones on average, and anion vacancies' 0.2 eV; those tests had no larger supercell and no relaxation in the hybrid. This method failed a later check on impurities of many sorts, though it would have passed without the cases in Ge. It missed 6 of 24 measured levels, and we allowed at most a fifth. With each missed one put at a band edge, it was off by 19% of the gap on average, and a guess of mid-gap by 28%. That leaves out 82 more, which it hadn't settled or hadn't been run for. Of the 17 in hosts other than Ge it missed 3, and was off by 14%, against that guess's 25%."}, "notes": ["Charges from 0 to −2 were calculated, in a supercell of 54 atoms whose images lie 9.5 Å apart. There, at one mean-value k-point, away from Γ, VASP relaxed 13 defect structures with PBEsol, and then, with r²SCAN+rVV10, the best at each charge that the defect held. A relaxation stops, often at its first step in the second functional, once it is predicted to gain under 4 meV more in the first or 8 meV in the second, and that gain is counted. One that runs out of steps may have up to 50 meV left. The size correction (after Kumagai and Oba) uses a static permittivity of 5.8 to 14.8 by axis."], "caution": "Some of these results are doubtful; see the notes after them.", "values": {"host_band_gap_eV": 1.47, "stable_charges": [0, -1, -2], "further_charges_may_be_stable": true, "transition_levels": [{"charges": "0/-1", "above_valence_band_eV": 0.21, "below_conduction_band_eV": 1.27}, {"charges": "-1/-2", "above_valence_band_eV": 0.8, "below_conduction_band_eV": 0.67}], "capture_of_a_carrier": {"charge_before": -2, "captures": "hole", "zero_phonon_line_eV": 0.8, "relaxation_energy_eV": 0.03, "mean_phonon_energy_meV": null, "huang_rhys_factor": null, "classical_barrier_to_nonradiative_capture_eV": null, "emission_peak_if_radiative_eV": 0.77, "emission_width_at_300_K_eV": 0.1}}, "structure": {"cell": {"a": 3.173, "c": 12.435}, "sites": [["Mo", "2c", "1/3", "2/3", 0.25], ["S", "4f", "1/3", "2/3", 0.6249]], "relaxed_in": "r²SCAN+rVV10", "starting_structure": "a measured one from the Crystallography Open Database"}, "ground_state": {"method": "r²SCAN+rVV10", "program": "our DFT code", "energy_above_hull_meV_per_atom": 0, "magnetic_order": "none"}, "notes_on_the_results": {"notes": ["VASP then relaxed the perfect cell and three of the defect's structures in DD-RSH-CAM, on the same lattice but without dispersion forces. The perfect cell's atoms moved by up to 0.02 Å, which gained 0.23 eV, and the defect's structures were given the same moves beforehand. The valence-band top is the perfect cell's highest level, moved by r²SCAN's step from its k-point to the true top. The gap of 1.47 eV is DD-RSH-CAM's by our DFT code on r²SCAN's structure, less the 0.01 eV by which relaxing narrowed it at the cell's k-point. DD-RSH-CAM's share of exact exchange falls from 100% at short range to 8% at long range, which is the inverse of the crystal's electronic permittivity, and is half way between at 0.3 Å. Where a band edge is made of d levels whose shell isn't full, DD-RSH-CAM's gap can be far too wide: by 1 to 3 eV in the monoxides from MnO to NiO (Liu et al., 2020, J. Phys.: Condens. Matter 32, 015502). In our tests it is 0.7 eV too wide in TiO₂, whose shell is empty, and in LiCoO₂, whose cobalt has no moment, it is 6.5 eV where HSE06 gives 4.2.", "With r²SCAN+rVV10, VASP also relaxed the states that are stable or nearly so in a larger supercell, of 114 atoms whose images lie 13.8 Å apart, and corrected them likewise. That changed their energies by −0.37 eV at 0, −0.38 eV at −1 and −0.52 eV at −2. DD-RSH-CAM wasn't run in that cell, and its energies at those charges are given the same changes. A still larger cell might move a level by up to as much again, either way.", "As the Fermi level rises through the gap, the defect's charge goes from 0 to −1, then −2. (0/−1) lies 0.21 eV above the valence-band top and 1.27 eV below the conduction-band bottom. (−1/−2) lies 0.80 eV above the valence-band top and 0.67 eV below the conduction-band bottom. No positive state was found to be stable in the gap.", "Counting from the valence-band top, the study from r²SCAN+rVV10's energies, in HSE06's gap of 1.5 eV, has (0/−1) at 0.27 eV; (−1/−2) at 0.74 eV. That puts (0/−1) 1.20 eV and (−1/−2) 0.73 eV below HSE06's conduction-band bottom.", "At a charge of −2, it has 6 S at 2.58 Å, where Mo had 6 S at 2.39 Å. At a charge of −1, with one unpaired electron and 78% of the atoms' spin on five Mo, it has 6 S at 2.58 to 2.60 Å, where Mo had 6 S at 2.39 Å. At a charge of 0, with two unpaired electrons and 88% of the atoms' spin on six Mo, it has 6 S at 2.59 Å, where Mo had 6 S at 2.39 Å.", "The defect's own relaxation in DD-RSH-CAM gained 0.01 eV at 0, 0.01 eV at −1 and 0.01 eV at −2.", "At a charge of −2 the defect can capture a hole from the valence-band top, which frees 0.80 eV. The atoms then move, by 0.8 amu^½ Å in mass-weighted distance, and give 0.03 eV to phonons, so the emission peaks at 0.77 eV. They relax too little within the cell for the phonons' energy to be told from noise, but by a classical estimate the band is 0.10 eV wide at half its height at 300 K. As it came, that energy is 34 meV, for a Huang–Rhys factor of 1.0, which is only for information. The two states' parabolas cross 4.3 eV up, which is the classical barrier to capture without light. Any error in DD-RSH-CAM's gap passes into these energies. With so little relaxation the barrier can't be told from noise either. This hybrid's light wasn't checked against measurement.", "No run was made at a positive charge, since the search stops where PBEsol shows no level of the defect's own for more holes, so such a state isn't ruled out.", "No charge more negative than −2 was calculated, though it may reach one, so a level may be missing. This Ca has four valence electrons fewer than the Mo that it replaces, so the defect could take electrons as far as a charge of −4, and may well have further acceptor levels. Each charge's spin was chosen at a k-point that splits degenerate levels, and in PBEsol unless another came close there, so a higher one may be the true one. Only the nearest neighbours are listed, so longer bonds may be left out.", "In r²SCAN another spin lay about as low at a charge of −1 and −2. The hybrid wasn't run with that spin, so such a charge may be more stable than it seems here.", "The functionals r²SCAN+rVV10, HSE06 and DD-RSH-CAM agree that this defect can turn negative (an acceptor level), and that it is stable at a charge of 0, −1 and −2. A level counts here however deep it is, and needn't dope the crystal. Further charges may be stable in each. Of the levels that can be compared, (−1/−2) differs most: r²SCAN+rVV10, HSE06 and DD-RSH-CAM put it 50%, 56% and 54% of the way up their gaps, and differ by 6% of the gap. These results aren't independent: each hybrid starts from r²SCAN+rVV10's structures and spins and tries no other charge, and r²SCAN+rVV10 takes HSE06's band edges.", "Across a series of dopants on Mo's site in this crystal, r²SCAN+rVV10, HSE06 and DD-RSH-CAM agree on the trend of the levels that all three give as values. Among 20 dopants, 224 pairs of those levels have the same charges and lie at least 5% of the gap apart in some functional, and all three put 224 of these pairs in the same order. That leaves out any level that one of them doesn't settle, on which they may agree less. On whether a dopant can turn positive, negative, both or neither anywhere in the gap, they agree for 19 of the 20 whose stable charges all three give.", "The remaining notes are on the crystal's structure and ground state.", "At its size, the gap in r²SCAN+rVV10 is typically 20 to 40% too narrow, by our tests, and can be under half the real one."]}, "run_times": {"this_property": ["Our DFT code, r²SCAN DFPT permittivity and Born charges with their ground state (6 atoms, 243 k-points, further k-points of its own for the field's response): 32 s on 4 vCPUs (Intel Xeon).", "Our DFT code, RPA@r²SCAN dielectric matrix at one q-point with its ground state (6 atoms, 9 k-points, 973 empty bands, 150 eV screening cutoff): 5 s on 16 vCPUs (AMD EPYC).", "Our DFT code, DD-RSH-CAM single point (6 atoms, 243 k-points): 16 s on 16 vCPUs (AMD EPYC).", "Our DFT code, DD-RSH-CAM's screened stand-in single point with band energies (6 atoms, 243 k-points, bands at 4 k-points): 43 s on 16 vCPUs (AMD EPYC).", "Our DFT code, r²SCAN single point, 2 runs (6 atoms): 4 s (98 k-points) and 9 s (432 k-points) on 4 vCPUs (Intel Xeon).", "Our DFT code, r²SCAN single point with band energies, 4 runs (6 atoms): from 7 s (98 k-points, bands at 8 k-points) to 11 s (98 k-points, bands at 79 k-points) on 4 vCPUs (Intel Xeon), summing to 34 s.", "Our DFT code, HSE06 single point with band energies (6 atoms, 243 k-points, bands at 4 k-points): 47 s on 16 vCPUs (Intel Xeon).", "Our DFT code, r²SCAN DFPT Γ-point phonons, permittivity and Born charges with their ground state (6 atoms, 243 k-points, further k-points of its own for the field's response): 12 s on 16 vCPUs (Intel Xeon).", "pydefect, finite-size charge corrections, 18 runs: 2 to 3 s each on 4 vCPUs, summing to 39 s.", "Its runs, timed or not, include those on the perfect crystal, and the semilocal search for the defect's structures."]}}